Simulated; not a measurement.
{"formula": "Mg3ZnO4", "space_group": "P-43m", "property": "point defect", "of": {"defect": "N on O's site"}, "method": {"name": "r²SCAN supercell at one k-point, searched from several starting structures in PBEsol, corrected for its size, and set against HSE06's band edges", "program": "VASP 6.6.1, with our DFT code for the band edges and the permittivity, our DFT code for the search for higher spins, and pydefect 0.10.1 for the correction", "known_error": "Twenty-four acceptors' levels were 0.26 eV from measured ones on average, and mostly too deep; formation energies were 0.5 eV off for Schottky and Frenkel pairs, nearly all in halides, and a like calculation of neutral oxygen vacancies was 0.8 eV off."}, "notes": ["The remaining notes are on the crystal's structure and ground state.", "The gap in r²SCAN is typically 20 to 30% too narrow, by our tests."], "caution": "Some of these results are doubtful; see the notes after them.", "structure": {"cell": {"a": 4.557}, "sites": [["Mg", "3c", 0, 0.5, 0.5], ["Zn", "1a", 0, 0, 0], ["O", "4e", 0.2518, 0.2518, 0.2518]], "relaxed_in": "r²SCAN", "starting_structure": "a calculated one from the Alexandria database"}, "values": {"host_band_gap_eV": 4.45, "stable_charges": null, "transition_levels": [{"charges": "+3/+2", "above_valence_band_eV": null, "below_conduction_band_eV": null}, {"charges": "+2/+1", "above_valence_band_eV": null, "below_conduction_band_eV": null}, {"charges": "+1/0", "above_valence_band_eV": null, "below_conduction_band_eV": null}, {"charges": "0/-1", "above_valence_band_eV": 2.87, "below_conduction_band_eV": 1.58}], "formation_energy_with_fermi_level_at_valence_band_top_eV": {"+3": null, "+2": null, "+1": null, "0": 3.29, "-1": 6.16}, "formation_energy_with_fermi_level_in_mid_gap_eV": 3.29, "growth_for_these_energies": {"favours_the_defect": "most", "chemical_potentials_from_elements_at_0_K_eV": {"N": -1.03, "O": -3.27}, "in_equilibrium_with": ["the phases into which the crystal would decompose, in its place", "N₂ gas at 1000 K and 1 bar", "elemental Zn", "solid ZnO from the Materials Project"]}, "unpaired_electrons": {"+3": null, "+2": null, "+1": null, "0": 1, "-1": 0}, "capture_of_a_carrier": {"charge_before": -1, "captures": "hole", "zero_phonon_line_eV": 2.87, "relaxation_energy_eV": 0.81, "mean_phonon_energy_meV": 62, "huang_rhys_factor": 13.0, "classical_barrier_to_nonradiative_capture_eV": 1.31, "emission_peak_if_radiative_eV": 2.06, "emission_width_at_300_K_eV": 0.58}}, "ground_state": {"method": "r²SCAN", "program": "our DFT code", "energy_above_hull_meV_per_atom": 107, "magnetic_order": "none"}, "notes_on_the_results": {"notes": ["Charges from +3 to −1 were calculated, in a supercell of 72 atoms whose images lie 10.2 Å apart. There, at one mean-value k-point, away from Γ, VASP relaxed 18 defect structures with PBEsol, and then, with r²SCAN, the best at each charge that the defect held. A relaxation stops, often at its first step in the second functional, once it is predicted to gain under 4 meV more in the first or 8 meV in the second, and that gain is counted. One that runs out of steps may have up to 50 meV left. The size correction (after Kumagai and Oba) uses a static permittivity of 6.3.", "Aligned by the mean electrostatic potential, HSE06's valence-band top lies 0.87 eV below r²SCAN's, and its conduction-band bottom 0.23 eV above r²SCAN's, whose gap is 3.36 eV with the supercell's settings. Unless it is said below, a deep level stays put while those edges move, so its depth changes by that edge's shift.", "At a charge of −1, it has 1 Zn at 1.90 Å and 3 Mg at 1.97 Å, where O had 3 Mg at 1.97 Å and 1 Zn at 1.99 Å. At a charge of 0, with one unpaired electron and 77% of the atoms' spin on one N, it has 1 Zn at 1.94 Å and 3 Mg at 2.05 to 2.08 Å, where O had 3 Mg at 1.97 Å and 1 Zn at 1.99 Å. At a charge of +1, with two unpaired electrons and 63% of the atoms' spin on one N, it has 1 Zn at 2.01 Å and 3 Mg at 2.12 to 2.21 Å, where O had 3 Mg at 1.97 Å and 1 Zn at 1.99 Å. At a charge of +2, with one unpaired electron and 68% of the atoms' spin on one N, it has 1 O at 1.43 Å and 3 Mg at 2.03 to 2.16 Å, where O had 3 Mg at 1.97 Å and 1 Zn at 1.99 Å (of which 1 Zn is now 3.40 Å away), and lies 1.0 Å off the site, and one O atom has moved 0.9 Å towards the defect's site. At a charge of +3, with two unpaired electrons and 62% of the atoms' spin on one N, it has 1 O at 1.30 Å and 1 Mg at 2.17 Å, where O had 3 Mg at 1.97 Å and 1 Zn at 1.99 Å (of which 2 Mg are now 2.32 Å away and 1 Zn is now 3.63 Å away), and lies 1.2 Å off the site, and one O atom has moved 0.8 Å towards the defect's site.", "These energies put the crystal 107 meV per atom above its competing phases of other formulas, so it is taken as level with them, which narrows the chemical potentials' range or fixes them.", "Where a closed shell's last filled and first empty orbitals lay close in energy and were at least partly localised, our DFT code relaxed it in r²SCAN both without spin and as a triplet. For the charge of +3, where they lay 0.01 eV apart, the triplet was then relaxed in VASP too, and there it lies 0.91 eV lower than the closed shell, and so takes its place. No state with opposed spins and no net moment was sought.", "At a charge of −1 the defect can capture a hole from the valence-band top, which frees 2.87 eV. The atoms then move, by 1.7 amu^½ Å in mass-weighted distance, and give 0.81 eV to phonons, so the emission peaks at 2.06 eV. Of that relaxation, 0.34 eV is the correction for the cell's size, mostly for the ions' polarisation beyond it. The motion and its forces are only those within the cell. By the forces that set off that motion, the phonons' mean energy is 62 meV, and so the Huang–Rhys factor is 13. That makes the band 0.53 eV wide at half its height in the cold, and 0.58 eV at 300 K. The two states' parabolas cross 1.3 eV up, which is the classical barrier to capture without light. Any error in HSE06's gap passes into these energies. Stiff modes rule the phonons' mean energy, so the Huang–Rhys factor is a lower bound. The hole is taken from its band's edge, though by this method it first traps itself in this crystal, by 0.42 eV, which would lower the zero-phonon line by as much. In our tests in GaN, this method's emission peaks were 0.15 to 0.9 eV too low.", "This method gives each carrier all of its band edge's move from r²SCAN to HSE06, or none of it, though a carrier may really take a part. Carriers that several atoms near the defect share are given none, which may leave the calculated state too low at a charge of +3 and +1. So the energy at a charge of +1 turns on that, and isn't settled. That leaves the list of stable charges and the levels (+2/+1) and (+1/0) unsettled.", "N₂ and O₂ are taken as no richer than at 1000 K and 1 bar, and all else is at 0 K. No growth is in equilibrium with so unstable a crystal. Its own atoms' chemical potentials are on average 0.11 eV higher than those that are used, and one element's may be many times that, which would shift the formation energies, but not the levels.", "The size correction reaches 2.7 eV, so the energy at a charge of +3 is less sure. By this method, the last hole at a charge of +3 and +2 is bound hardly more deeply, if at all, than one that traps itself in the perfect crystal, which gains 0.42 eV with its self-interaction avoided. So it may belong or pass to the host, and those charges may not be stable. Each charge's spin was chosen at a k-point that splits degenerate levels, and in PBEsol unless another came close there or a triplet was run as above, so a higher one may be the true one. Only the nearest neighbours are listed, so longer bonds may be left out. HSE06 often makes so wide a gap too narrow, by a few tenths of an eV or, in the widest, by over 2 eV, so levels may lie further from one edge or both than is given, and one just inside the true gap may be missed. The edges' error also passes into the formation energies of charged states, and of those with a shallow or localised carrier.", "At one or more charges, the potentials at the distant atoms, on which the correction for the supercell's size is aligned, disagree among themselves. So that correction is unusually uncertain there, and the values that it's likeliest to spoil aren't given.", "With two or more holes, this defect may have a lower structure than the search found, since the atoms around it can then bond or move in more ways than were tried. So the values that this is likeliest to change aren't given, and the others are for the structures that were found.", "The remaining notes are on the crystal's structure and ground state.", "Another structure of this formula, one from the Materials Project in space group Pm-3m, lies 85 meV per atom below the crystal."]}, "run_times": {"this_property": ["Our DFT code, r²SCAN single point (8 atoms, 5×5×5 k-mesh): 5 s on 4 vCPUs (AMD EPYC).", "Our DFT code, HSE06 single point with band energies (8 atoms, 54 k-points, bands at 1 k-point): 9 s on 16 vCPUs (AMD EPYC).", "Our DFT code, r²SCAN single point with band energies (8 atoms, 256 k-points, bands at 4 k-points): 7 s on 4 vCPUs (AMD EPYC).", "Our DFT code, r²SCAN DFPT Γ-point phonons, permittivity and Born charges with their ground state (8 atoms, 5×5×5 k-mesh, further k-points of its own for the field's response): 24 s on 4 vCPUs (AMD EPYC).", "pydefect, finite-size charge corrections, 23 runs: 2 to 5 s each on 4 vCPUs (AMD EPYC), summing to 58 s.", "Our DFT code, r²SCAN relaxation of a supercell's atoms, to compare its spins, 2 runs (72 atoms, 1 k-point): 48 s (2 steps) and 2.7 min (spin-polarised, 5 steps) on 4 vCPUs (Intel Xeon).", "Its runs, timed or not, include those on the perfect crystal, and any on an element, but not those behind its hull of competing phases."]}}